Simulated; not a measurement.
{"formula": "Nb3Ni3C", "space_group": "Fd-3m", "property": "Raman spectrum", "method": {"name": "harmonic modes at Γ, from force constants by displacements in r²SCAN", "program": "The DFT code, with our own scripts for the modes and their symmetries", "known_error": "In our tests on 8 metals, half of 23 measured Raman lines were met within 2.1%, but three were 13 to 15% off."}, "notes": ["The lines' areas aren't calculated.", "Scattering by magnons is left out.", "The k-points can move a metal's low modes far: in our tests a denser mesh raised one by half in one metal, and made a large imaginary one real in another."], "caution": "Some of these results are doubtful; see the notes after them.", "structure": {"origin_choice": 2, "cell": {"a": 11.315}, "sites": [["Nb", "48f", 0.4289, 0.125, 0.125], ["Ni", "16c", 0, 0, 0], ["Ni", "32e", 0.2056, 0.2056, 0.2056], ["C", "16d", 0.5, 0.5, 0.5]], "relaxed_in": "r²SCAN", "starting_structure": "a calculated one from the Materials Project"}, "values": {"lines_allowed_by_symmetry": 9, "strongest_line_cm-1": null, "strongest_line_percent_of_area": null, "strongest_line_efficiency_1e-9_per_cm_per_sr": null, "total_efficiency_1e-9_per_cm_per_sr": null, "lines": [{"frequency_cm-1": 119, "symmetry": "A1g", "kinetic_energy_and_motion": "Nb 100%"}, {"frequency_cm-1": 124, "symmetry": "T2g", "kinetic_energy_and_motion": "Nb 84%, Ni 16%"}, {"frequency_cm-1": 125, "symmetry": "Eg", "kinetic_energy_and_motion": "Nb 94%"}, {"frequency_cm-1": 145, "symmetry": "T2g", "kinetic_energy_and_motion": "Nb 67%, Ni 33%"}, {"frequency_cm-1": 196, "symmetry": "Eg", "kinetic_energy_and_motion": "Ni 94%"}, {"frequency_cm-1": 197, "symmetry": "T2g", "kinetic_energy_and_motion": "Ni 69%, Nb 31%"}, {"frequency_cm-1": 205, "symmetry": "T2g", "kinetic_energy_and_motion": "Ni 82%, Nb 18%"}, {"frequency_cm-1": 214, "symmetry": "A1g", "kinetic_energy_and_motion": "Ni 100%"}, {"frequency_cm-1": 279, "symmetry": "T2g", "kinetic_energy_and_motion": "Nb 100%"}], "optical_modes_by_where_symmetry_allows_them": {"Raman": "2A1g + 2Eg + 5T2g", "infrared": "8T1u", "neither Raman nor infrared": "4A2u + 4Eu + 3T1g + 5T2u"}}, "ground_state": {"method": "r²SCAN", "program": "dft", "energy_above_hull_meV_per_atom": 87, "magnetic_order": "ferromagnetic"}, "notes_on_the_results": {"notes": ["In r²SCAN the crystal has no gap, so any laser would be in resonance.", "A separate calculation of its harmonic spectrum, by frozen waves, found no imaginary mode at its own wavevectors.", "The remaining notes are on the crystal's structure and ground state.", "DFT often gives a metal weak moments that the real one lacks, so this one's may not be real."]}, "run_times": {"this_property": ["r²SCAN finite-difference Γ-point phonons with their ground state (28 atoms, 6×6×6 k-mesh, spin-polarised): 22 min on 16 vCPUs (AMD EPYC)."]}}